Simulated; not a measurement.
{"formula": "MnPd4PtAs", "space_group": "P4/mmm", "property": "electric field gradients and quadrupole couplings", "method": {"name": "r²SCAN", "program": "dft", "known_error": "In our tests on 74 crystals, none a known magnet or with a U, 83 quadrupole couplings lay typically 10% from the measured ones, but small ones can be far off, and in four salts with nearly degenerate d orbitals Fe's Mössbauer splittings were mostly 1.6 to 3 times too large."}, "notes": ["The gradients are for atoms at rest. Vzz is the tensor's principal value of largest size. A coupling is the size of eQVzz/h, for the isotope's tabulated quadrupole moment Q (Stone, IAEA, INDC(NDS)-0833, 2021).", "Spin–orbit coupling is left out, which can move the gradients at and beside Pt. In our tests it moved some heavy elements' by next to nothing, and Bi's in Bi₂Se₃ by over half.", "The gradients are those of the magnetic state, whose order, uneven filling of the orbitals or slight distortion can give a site a gradient or an asymmetry that the structure's symmetry forbids. Where it makes a site's atoms differ, the largest is given. An NQR line leaves out the hyperfine field of that order, which would split it.", "The remaining notes are on the crystal's structure and ground state.", "r²SCAN can give a metal moments that are too large, or that the real one lacks, and can choose the wrong order."], "caution": "Some of these results are doubtful; see the notes after them.", "values": {"sites": {"Mn": {"Vzz_1e21_V_per_m2": 0.47, "asymmetry": 0.0, "isotope": "55Mn", "quadrupole_coupling_size_MHz": 3.73, "highest_NQR_line_MHz": 1.12}, "Pd": {"Vzz_1e21_V_per_m2": null}, "Pt": {"Vzz_1e21_V_per_m2": null}, "As": {"Vzz_1e21_V_per_m2": 2.0, "asymmetry": 0.0, "Vzz_axis": "along c", "isotope": "75As", "quadrupole_coupling_size_MHz": 15.1, "highest_NQR_line_MHz": 7.53}}}, "structure": {"cell": {"a": 3.953, "c": 6.989}, "sites": [["Mn", "1a", 0, 0, 0], ["Pd", "4i", 0, 0.5, 0.2824], ["Pt", "1c", 0.5, 0.5, 0], ["As", "1d", 0.5, 0.5, 0.5]], "relaxed_in": "r²SCAN", "starting_structure": "a calculated one from the Open Quantum Materials Database"}, "ground_state": {"method": "r²SCAN", "program": "dft", "energy_above_hull_meV_per_atom": 0, "magnetic_order": "ferromagnetic"}, "notes_on_the_results": {"notes": ["In 10²¹ V/m², Vzz comes out as +2.01 (asymmetry 0.57) at Pd and −8.99 (asymmetry 0.00) at Pt. That isn't given as a value, since it's what is left of large parts that cancel, on which our codes have disagreed.", "By Löwdin's projections, As's p orbital along the axis of Vzz holds 1.15 electrons, and the two across it 1.18 each on average. These counts move charge from anions to cations, so they compare only between sites with like neighbours, and to about 0.03 electron. In our tests an imbalance of under 0.2 electron followed the gradient poorly.", "At Mn, a coarser mesh of k-points may change the gradient by up to a quarter, or by 0.04 × 10²¹ V/m² where it is small."]}, "run_times": {"this_property": ["r²SCAN single point with electric field gradients, 2 runs (7 atoms, spin-polarised): 39 s (1,690 k-points) and 60 s (3,600 k-points) on 16 vCPUs (AMD EPYC).", "r²SCAN single point (7 atoms, 800 k-points, spin-polarised): 54 s on 4 vCPUs (AMD EPYC).", "Together these used 30 vCPU-minutes."]}}